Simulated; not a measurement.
{"formula": "Cu2Mg7O9", "space_group": "P-1", "property": "band gap", "method": {"name": "HSE06, without phonons or spin–orbit coupling", "program": "dft", "known_error": "In our tests on nine magnetic oxides of copper, HSE06's gap was always wider than the measured one, by 1.4 eV on average."}, "notes": ["HSE06's band edges were sought on its k-mesh, at points where the ground state's bands lie at or near their edges, and where its own levels pointed to a narrower gap. So a place that symmetry doesn't fix is usually taken from those bands, and is only rough.", "Excitations within a partly filled d shell can absorb light far below this gap.", "Coordinates of k are in the reciprocal axes of the conventional cell.", "The remaining notes are on the crystal's structure and ground state.", "r²SCAN can choose the wrong magnetic order, or give one to a crystal that really has none."], "caution": "The crystal's structure or ground state is in some doubt; see the notes after the results.", "structure": {"cell": {"a": 3.015, "b": 7.309, "c": 7.769, "alpha": 90.78, "beta": 98.83, "gamma": 93.35}, "sites": [["Cu", "2i", 0.1089, 0.6661, 0.2222], ["Mg", "1a", 0, 0, 0], ["Mg", "2i", 0.2341, 0.3334, 0.4474], ["Mg", "2i", 0.337, 0.0022, 0.6701], ["Mg", "2i", 0.4321, 0.6674, 0.8875], ["O", "1c", 0, 0.5, 0], ["O", "2i", 0.122, 0.1654, 0.2243], ["O", "2i", 0.2166, 0.8338, 0.442], ["O", "2i", 0.2824, 0.5081, 0.6632], ["O", "2i", 0.4987, 0.838, 0.1052]], "relaxed_in": "r²SCAN", "starting_structure": "a calculated one from the Alexandria database"}, "values": {"band_gap_eV": 3.6, "gap_type": "indirect", "valence_top_at": "Γ", "conduction_bottom_at": "near k = (0.19, 0.45, −0.28)", "least_direct_gap_eV": 3.65, "least_direct_gap_at": "zone-boundary point k = (0, 0.5, −0.5)", "sizes_of_the_largest_moments_within_atomic_spheres_μB": {"Cu": 0.74}}, "ground_state": {"method": "r²SCAN", "program": "dft", "energy_above_hull_meV_per_atom": 47, "band_gap_eV": 1.1, "magnetic_order": "antiferromagnetic"}, "notes_on_the_results": {"notes": ["The remaining notes are on the crystal's structure and ground state.", "The crystal's relaxation began in space group C2/m with 18 atoms in the primitive cell, and didn't keep that symmetry.", "Against the structure on which the magnetic orders were first compared, the lowest one's relaxation strains the crystal by up to 4.7% and shifts atoms by up to 0.16 Å."]}, "run_times": {"this_property": ["HSE06 single point with band energies (18 atoms, 48 k-points, bands at 4 k-points, spin-polarised): 79 s on 16 vCPUs (AMD EPYC)."]}}